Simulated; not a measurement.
{"series": "Knocking atoms off α-cristobalite SiO₂(101) with 4.9 single silanols per nm², then modified (added HCl: 1 in the cell, or 0.6 per nm²), along the normal", "what_changes": "the kicked atoms", "about": "These values are gathered from the members' own records, and the series may have further members that aren't given here. A pair of members is compared in the methods that have both. The methods disagree on it if two put it in opposite orders, each by more than any stated margin, and it's otherwise too close to tell if one is within that margin. Signs are counted likewise. A percentage is null where the mean size is within the margin. Agreement between methods doesn't show that they're right.", "quantities": [{"quantity": "the least kick that takes it off, in eV", "methods_and_checks": ["Molecular dynamics in r²SCAN in VASP, on few k-points, with each threshold found to within 3%. Where surfaces are compared, each has one site, chosen for its few bonds to the host, and beside a foreign atom if any is. It needn't be the easiest site. A group's atoms all get the same velocity, and the threshold for a recoil of just one of them could be quite different. A sample was searched again in other functionals. Three thresholds in r²SCAN were checked against electron-beam damage. A threshold's largest part is the energy to free an atom, which was checked by 24 elements' cohesive energies, without zero-point or spin–orbit terms. In r²SCAN those are a mean of 0.36 eV (6%) off, and the differences between elements 0.51 eV (25%), of which 94% have the right sign. The three thresholds meet the marks that were set beforehand, and those differences miss theirs, of 20%. Neither check has a surface of this sort, so it's unchecked."], "members": [{"member": "Cl from atom 109, with 1 bond to Si", "r²SCAN": 6.6}, {"member": "H₂O from atom 98, with 0 bonds to the rest", "note": "Its own record lists doubts.", "r²SCAN": 0.689}, {"member": "SiCl from atom 82, with 3 bonds to O", "note": "A weaker kick tears the group apart, so this doesn't show how strongly its leading atom is held. Its own record lists doubts.", "r²SCAN": 40.4}]}, {"quantity": "the frozen removal energy, in eV", "methods_and_checks": ["In VASP, on few k-points. The energy to take the kicked atoms far away with every atom frozen, theirs and the slab's, as single points on the r²SCAN structure. The slab and the free atoms are each neutral, and each the lowest that a few starting spins led to. The other methods start from r²SCAN's electronic states, and only rVV10 has long-range dispersion. Nothing relaxes, so it's more than a desorption energy. It can't be measured."], "members": [{"member": "Cl from atom 109, with 1 bond to Si", "r²SCAN": 5.06, "r²SCAN+rVV10": 5.18, "PBEsol": 5.28, "RPBE": 4.67, "HSE06": 5.01}, {"member": "H₂O from atom 98, with 0 bonds to the rest", "note": "Its own record lists doubts.", "r²SCAN": 0.7, "r²SCAN+rVV10": 0.78, "PBEsol": 0.73, "RPBE": 0.4, "HSE06": 0.62}, {"member": "SiCl from atom 82, with 3 bonds to O", "note": "Its own record lists doubts.", "r²SCAN": 15.88, "r²SCAN+rVV10": 16.14, "PBEsol": 16.05, "RPBE": 14.36, "HSE06": 15.67}], "agreement": {"margin": 0.1, "all methods": {"on_each_member's_sign": {"agree": 3, "disagree": 0}, "on_each_pair's_order": {"agree": 3, "disagree": 0}}, "r²SCAN+rVV10 against r²SCAN": {"on_each_member's_sign": {"agree": 3, "disagree": 0}, "on_each_pair's_order": {"agree": 3, "disagree": 0}, "mean_difference": 0.153, "mean_absolute_difference_as_percent_of_the_mean_size": 2.1, "mean_absolute_difference_in_changes_between_members_as_percent_of_their_mean_size": 1.2}, "PBEsol against r²SCAN": {"on_each_member's_sign": {"agree": 3, "disagree": 0}, "on_each_pair's_order": {"agree": 3, "disagree": 0}, "mean_difference": 0.14, "mean_absolute_difference_as_percent_of_the_mean_size": 1.9, "mean_absolute_difference_in_changes_between_members_as_percent_of_their_mean_size": 1.3}, "RPBE against r²SCAN": {"on_each_member's_sign": {"agree": 3, "disagree": 0}, "on_each_pair's_order": {"agree": 3, "disagree": 0}, "mean_difference": -0.737, "mean_absolute_difference_as_percent_of_the_mean_size": 10.2, "mean_absolute_difference_in_changes_between_members_as_percent_of_their_mean_size": 8.0}, "HSE06 against r²SCAN": {"on_each_member's_sign": {"agree": 3, "disagree": 0}, "on_each_pair's_order": {"agree": 3, "disagree": 0}, "mean_difference": -0.113, "mean_absolute_difference_as_percent_of_the_mean_size": 1.6, "mean_absolute_difference_in_changes_between_members_as_percent_of_their_mean_size": 1.1}}}]}